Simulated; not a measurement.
{"formula": "La4RuN", "space_group": "C2/m", "property": "one free layer's structure and bands, and the energy to peel it off the crystal", "method": {"name": "r²SCAN+rVV10", "program": "dft", "known_error": "Layers with moments or a Hubbard U are all but untested against measurement, and in our tests of r²SCAN+rVV10 on others its exfoliation energies lay within the wide scatter of measurements for three crystals and 35% under the one measurement for a fourth, and of gapless layers only graphene has been compared, whose work function it put 0.3 eV too low."}, "notes": ["Energies are for each Å² that the layer has in the crystal.", "The layer's values leave out spin–orbit coupling.", "The free layer keeps the order of spins that it has within the crystal, and no other was tried.", "r²SCAN can give a metal moments that the real one lacks, so the layer's may be false, and so may the bands that it has with them.", "The layer was relaxed with about 14 Å of vacuum between its images, keeping its symmetry, and wasn't tested for distortions or unstable vibrations. Its cell is converged to about 0.3% by its stress, with any steps made between relaxations in fixed cells.", "The space group and the ground state are the bulk crystal's, as are the sizes of the errors in the later notes, though their warnings about the method hold for the layer too."], "caution": "Some of these results are doubtful; see the notes after them.", "values": {"exfoliation_energy_meV_per_Å2": 69.4, "exfoliation_energy_meV_per_atom": 315, "layer_band_gap_eV": 0.0, "layer_states_at_fermi_level_per_eV_per_atom": 0.94, "layer_work_function_eV": 3.07, "layer_magnetic_order": "ferromagnetic", "layer_net_moment_μB_per_formula_unit": 0.96, "layer_thickness_between_outermost_nuclei_Å": 2.99, "layer_strain_when_freed_percent": {"least": -3.1, "greatest": 0.1}, "layer_spacing_in_the_crystal_Å": 6.42, "shortest_contact_between_layers_Å": 4.19}, "structure": {"free_layer": {"layer_group_in_its_standard_setting": "p2/m11", "cell": {"a": 3.903, "b": 6.761, "gamma": 90.0}, "columns": ["element", "x", "y", "height_Å"], "atoms": [["La", 0.5, 0.7106, -1.495], ["La", 0.0, 0.1552, -1.413], ["La", 0.0, 0.8448, 1.413], ["La", 0.5, 0.2894, 1.495], ["Ru", 0.0, 0.5, 0.0], ["N", 0.5, 0.0, 0.0]], "relaxed_in": "r²SCAN+rVV10"}, "bulk_crystal": {"cell": {"a": 13.204, "b": 4.027, "c": 6.757, "beta": 103.55}, "sites": [["La", "4i", 0.1089, 0, 0.3903], ["La", "4i", 0.3851, 0, 0.1544], ["Ru", "2a", 0, 0, 0], ["N", "2d", 0, 0.5, 0.5]], "relaxed_in": "r²SCAN+rVV10", "starting_structure": "a calculated one from the Alexandria database"}}, "ground_state": {"method": "r²SCAN+rVV10", "program": "dft", "energy_above_hull_meV_per_atom": 94, "magnetic_order": "ferromagnetic", "kind_of_order_is_decided_in_this_method": false}, "notes_on_the_results": {"notes": ["Those differ slightly, which adds to the error of any difference between the runs, and can by itself fail a check.", "The shortest contact between the crystal's layers is La–La, which may be partly a chemical bond, unlike those in the van der Waals crystals of our tests.", "The remaining notes are on the crystal's structure and ground state.", "The magnetic order is undecided, since the lowest states are too close to rank with confidence. DFT often gives a metal weak moments that the real one lacks, so this one's may not be real."]}, "run_times": {"this_property": ["r²SCAN+rVV10 single point, 11 runs (6 atoms, 1,232 k-points, spin-polarised): 91 s to 3.5 min each on 16 vCPUs (AMD EPYC), summing to 24 min.", "r²SCAN+rVV10 single point, 2 runs (6 atoms, 112 k-points, spin-polarised, cell with vacuum): 57 to 62 s each on 16 vCPUs (AMD EPYC).", "r²SCAN+rVV10 relaxation in a fixed cell, 5 runs (6 atoms, 112 k-points, spin-polarised, cell with vacuum): from 1.9 min (3 steps) to 3.5 min (5 steps) on 16 vCPUs (AMD EPYC), summing to 13 min.", "r²SCAN+rVV10 single point with band energies (6 atoms, 112 k-points, bands at 150 k-points, spin-polarised, cell with vacuum): 81 s on 16 vCPUs (AMD EPYC).", "Together these used 11 vCPU-hours."]}}